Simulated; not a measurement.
{"formula": "SrWO4", "space_group": "I4_1/a", "property": "thermal expansion", "method": {"name": "the quasi-harmonic approximation to first order (Grüneisen's relation), by finite displacements in r²SCAN", "program": "The DFT code for the forces and stresses, with our own scripts for the phonons and their sums", "known_error": "In our test of r²SCAN on 31 insulators without moments, mostly simple and all bonded in three dimensions, the mean coefficient near 300 K was typically 9% from the measured one, and nine in ten were within 20%, while the seven whose axes were compared, all uniaxial, were typically 1 × 10⁻⁶/K off along an axis and 4 at worst, which a crystal that expands more may exceed."}, "notes": ["The phonons are frozen waves at 2 special wavevectors, in supercells of up to 24 atoms, with the crystal pulled and pushed by up to 0.8%.", "The modes and the stiffness are kept as at 0 K, so above 300 K a real crystal's coefficient usually rises further than these do.", "The full quasi-harmonic approximation, which lets the crystal soften as it swells, tends to overshoot in insulators. Here the full approximation takes each frequency as a straight line in the strain. In our test on seven cubic crystals, a fifth to a third of its rise over the first-order value came from that simplification.", "In our test, a finer set of wavevectors typically moved the Grüneisen parameter of a group of modes by under 0.1, but by up to 0.4, and its mean frequency by up to 6%.", "The listed modes are at the volume of 0 K, and their Grüneisen parameters are for pressure from all sides. A single mode's is less sure than a group's, above all at a low frequency.", "Left out are defects, melting and other changes of phase, and any anharmonicity beyond the modes' shift with strain.", "A mean coefficient is over the directions, and at one temperature unless a range is named. The bulk moduli are Reuss's bound. Those at 0 and 300 K are the static lattice's at those temperatures' volumes, so they have only the softening that comes from swelling. The modes are grouped by frequency, and their Grüneisen parameters are weighted by heat capacity. Those, the thermal pressures and any compliances are at the volume of 0 K with zero-point motion, and the mean coefficient is the thermal pressure over three times the modulus there.", "Wavevectors q are in the reciprocal axes of the conventional cell.", "The values leave out spin–orbit coupling.", "The remaining notes are on the crystal's structure and ground state.", "In a wide-gap oxide of Ti, V, Nb, Ta, Mo or W, the gap in r²SCAN is typically 0 to 15% below the measured edge of absorption, by our tests."], "caution": "Some of these results are doubtful; see the notes after them.", "values": {"mean_linear_expansion_at_300_K_1e-6_per_K": 11.8, "expansion_by_axis_at_300_K_1e-6_per_K": {"a": 8.8, "b": 8.8, "c": 17.8}, "thermal_pressure_by_axis_at_300_K_MPa_per_K": {"a": 2.4, "b": 2.4, "c": 2.7}, "compliances_at_0_K_per_TPa": {"S11 + S12": 6.85, "S13": -2.82, "S33": 11.7}, "mean_linear_expansion_by_temperature_1e-6_per_K": {"100 K": 7.5, "200 K": 10.7, "300 K": 11.8, "400 K": 12.4, "500 K": 12.7, "700 K": 13.0, "1000 K": 13.2, "1300 K": null}, "mean_linear_expansion_from_300_to_1000_K_1e-6_per_K": 12.8, "fully_quasi_harmonic_expansion_at_300_K_1e-6_per_K": 12.5, "mean_gruneisen_parameter_at_300_K": 1.17, "mean_frequency_by_third_of_the_modes_cm-1": {"lowest": 106, "middle": 265, "highest": 697}, "gruneisen_parameter_by_third_of_the_modes": {"lowest": 1.6, "middle": 1.0, "highest": 0.6}, "part_of_mean_expansion_by_third_of_the_modes_1e-6_per_K": {"lowest": 6.8, "middle": 3.9, "highest": 1.2}, "thermal_pressure_at_300_K_MPa_per_K": 2.5, "zero_point_swelling_percent_of_volume": 0.65, "volume_at_300_K_Å3_per_atom": 14.87, "density_at_300_K_g_per_cm3": 6.25, "static_bulk_modulus_GPa": 73, "bulk_modulus_at_0_K_GPa": 71, "bulk_modulus_at_300_K_GPa": 69, "heat_capacity_at_constant_pressure_at_300_K_J_per_K_mol_atoms": 19.3, "specific_heat_at_300_K_J_per_g_K": 0.345, "calculated_wavevectors": [{"at": "q = (0, 0, 1)", "percent_of_zone": 50.0, "modes_as_cm-1_and_gruneisen_parameter": [[53, 0.8], [53, 0.8], [76, 1.9], [76, 1.9], [80, 0.8], [80, 0.8], [116, 1.6], [116, 1.6], [150, 2.3], [150, 2.3], [150, 1.7], [150, 1.7], [174, 1.39], [174, 1.39], [191, 1.28], [191, 1.28], [200, 0.87], [200, 0.87], [321, 1.22], [321, 1.22], [336, 0.42], [336, 0.42], [355, 0.83], [355, 0.83], [379, 0.72], [379, 0.72], [403, 0.98], [403, 0.98], [792, 0.31], [792, 0.31], [815, 0.28], [815, 0.28], [869, 0.26], [869, 0.26], [931, 0.24], [931, 0.24]]}, {"at": "q = (1/2, 0, 1/2)", "percent_of_zone": 50.0, "modes_as_cm-1_and_gruneisen_parameter": [[58, -0.3], [68, 1.7], [77, 1.8], [91, 1.3], [98, 1.9], [99, 0.5], [119, 2.4], [123, 2.4], [126, 2.3], [136, 2.3], [148, 2.0], [157, 1.6], [178, 2.07], [188, 1.04], [191, 0.14], [207, 0.67], [216, 2.15], [242, 1.52], [277, 0.33], [316, 0.93], [323, 0.68], [346, 0.8], [346, 1.01], [364, 0.54], [379, 0.86], [386, 0.79], [391, 0.84], [395, 0.84], [795, 0.26], [798, 0.27], [809, 0.28], [815, 0.25], [830, 0.29], [894, 0.28], [930, 0.22], [933, 0.25]]}]}, "measured": ["The measured bulk modulus is 63 ± 7 GPa, at room temperature, by x-ray diffraction under pressure, on a powder (Errandonea et al., arXiv:cond-mat/0504133, 2005).", "The measured linear thermal expansion is 8.61 × 10⁻⁶/K, along a, from 303 to 773 K, by dilatometry, on a single crystal (Fan et al., Journal of Applied Physics, 2006). Expansion usually quickens as a crystal warms, so a value that takes in higher temperatures tends to lie above the one at 300 K.", "The measured linear thermal expansion is 18.78 × 10⁻⁶/K, along c, from 303 to 773 K, by dilatometry, on a single crystal (Fan et al., Journal of Applied Physics, 2006). Expansion usually quickens as a crystal warms, so a value that takes in higher temperatures tends to lie above the one at 300 K.", "Measured: bulk modulus 63 GPa (scheelite, powder, ADXRD in diamond-anvil cell).", "Measured: density 6.354 g/cm³ (scheelite).", "Measured: density 6.372 g/cm³ (tetragonal, X-ray).", "Measured: heat capacity 125.5 J/(mol K), or 20.92 J/(K·mol of atoms) (298 K).", "Measured: heat capacity 125.5 J/(mol K) (298 K).", "Measured: heat capacity 31.413 cal/(mol K) (298 K).", "Measured: linear thermal expansion coefficient 5.86 10⁻⁶/K (scheelite, in the basal plane, 303 K, X-ray powder diffraction).", "Measured: linear thermal expansion coefficient 5.86 10⁻⁶/K (in the basal plane, 303 K, quoted from Deshpande and Suryanarayana).", "Measured: linear thermal expansion coefficient 13.21 10⁻⁶/K (along c, 303 K, quoted from Deshpande and Suryanarayana).", "Measured: linear thermal expansion coefficient 27.3 10⁻⁶/K (scheelite, single crystal, along c)."], "structure": {"origin_choice": 2, "cell": {"a": 5.431, "c": 11.93}, "sites": [["Sr", "4a", 0, 0.25, 0.125], ["W", "4b", 0, 0.25, 0.625], ["O", "16f", 0.1411, 0.015, 0.7076]], "relaxed_in": "r²SCAN", "starting_structure": "a calculated one from the Materials Project"}, "ground_state": {"method": "r²SCAN", "program": "dft", "energy_above_hull_meV_per_atom": 0, "magnetic_order": "none"}, "notes_on_the_results": {"notes": ["The wavevectors were chosen by the learned potentials PET-OMAD and PET-MAD, which give 12.2 and 12.8 × 10⁻⁶/K for the mean coefficient, on structures that the potentials relaxed and DFT didn't. In our tests such a set typically missed a denser one's mean coefficient by 1%, and one time in ten by 4%, and an axis by three times as much.", "By 1300 K its length along an axis has changed by over 1.7%, beyond which this first-order theory isn't trusted. At face value, and if the crystal stays solid, its mean coefficient is 13.3 × 10⁻⁶/K at 1300 K, which isn't counted as a result.", "Modes with a negative Grüneisen parameter cancel under 1% of what the rest adds to the mean coefficient.", "In DFT the crystal has no imaginary mode at the wavevectors that were calculated for these numbers, near the volume that zero-point motion gives it. It is stable throughout the zone in the learned potentials PET-OMAD, PET-MAD and PET-OMat, on structures that the potentials relaxed and DFT didn't.", "A separate calculation of its harmonic spectrum, by frozen waves, found no imaginary mode at its own wavevectors."]}, "run_times": {"this_property": ["The learned potential PET-OMAD, relaxation, and quasi-harmonic phonons in supercells (12-atom unit cell): 73 s on 4 vCPUs (AMD EPYC).", "The learned potential PET-MAD, relaxation, and quasi-harmonic phonons in supercells (12-atom unit cell): 89 s on 4 vCPUs (AMD EPYC).", "The learned potential PET-OMat, relaxation, and quasi-harmonic phonons in supercells (12-atom unit cell): 63 s on 4 vCPUs (AMD EPYC).", "r²SCAN single point, 108 runs: from 8 s (12 atoms, 128 k-points) to 34 s (24 atoms, 32 k-points) on 4 vCPUs (AMD EPYC), summing to 47 min.", "Together these used 3.4 vCPU-hours."]}}